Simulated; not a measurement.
{"formula": "Ti6C4P", "space_group": "Cmcm", "property": "plasma frequency and Fermi velocity", "method": {"name": "r²SCAN", "program": "The DFT code and BoltzTraP2 26.3.1", "known_error": "In our tests on 28 metals, its plasma frequencies missed the measured ones by 13% in the median and were mostly too high, most of all in the magnets Fe and FeSn, at 1.7 and 2.6 times the measured."}, "notes": ["BoltzTraP2 interpolated the bands from 172 irreducible k-points. The sums over the Fermi surface are at 300 K, without spin–orbit coupling. The plasma frequency is Drude's, unscreened. All electrons are taken to have one mean free path λ, which isn't calculated. Correlations that make electrons heavier are left out."], "structure": {"cell": {"a": 3.144, "b": 10.198, "c": 15.937}, "sites": [["Ti", "4a", 0, 0, 0], ["Ti", "4c", 0, 0.156, 0.25], ["Ti", "8f", 0, 0.2742, 0.5782], ["Ti", "8f", 0, 0.4622, 0.1525], ["C", "8f", 0, 0.0911, 0.124], ["C", "8f", 0, 0.3614, 0.0409], ["P", "4c", 0, 0.8378, 0.25]], "relaxed_in": "r²SCAN", "starting_structure": "a calculated one from the Alexandria database"}, "values": {"plasma_frequency_eV": 2.35, "rms_fermi_velocity_1e5_m_per_s": 3.44, "resistivity_times_mean_free_path_1e-16_ohm_m2": 32.0, "lowest_plasma_frequency_eV": 1.43, "highest_plasma_frequency_eV": 2.71, "resistivity_times_mean_free_path_along_best_axis_1e-16_ohm_m2": 22.8, "resistivity_times_mean_free_path_along_worst_axis_1e-16_ohm_m2": 74.9}, "ground_state": {"method": "r²SCAN", "program": "dft", "energy_above_hull_meV_per_atom": 0, "magnetic_order": "none"}, "notes_on_the_results": {"notes": ["The plasma frequency is 2.71 eV along a, 2.68 along b and 1.43 along c, with a root mean square of 2.35. On their own k-mesh, these sums have 0.21 states per eV and atom at the Fermi level.", "The resistivity times λ is 22.8 × 10⁻¹⁶ Ω m² along a, 27.4 along b and 74.9 along c, with a harmonic mean of 32.0."]}, "run_times": {"this_property": ["r²SCAN single point with band energies, 3 runs (22 atoms, 216 k-points): from 18 s (bands at 72 k-points) to 42 s (bands at 320 k-points) on 16 vCPUs (AMD EPYC), summing to 83 s.", "BoltzTraP2, band interpolation and Boltzmann transport, 2 runs (22 atoms): 2 s (7 bands, 72 irreducible k-points) and 2 s (9 bands, 172 irreducible k-points) on 4 vCPUs (AMD EPYC).", "Together these used 22 vCPU-minutes."]}}